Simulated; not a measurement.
{"material": "amorphous SiO₂/largely crystalline HfO₂ with an oxide layer of Tc, at 10.9×10¹⁴ cations/cm²", "family": "thinner and thicker dipole layers between amorphous silica and largely crystalline hafnia", "design": {"dopant": "Tc", "codopant": null, "share": 50, "cations": 12}, "added_cations_1e14_per_cm2": {"Tc": 10.88}, "method": "Learned potentials made this structure. NEP89 quenched the two films, and PET-MAD relaxed them, and then, with every mass set to 25 u, melted the middle of the stack at 5000 K, held it at 3200 K for 4.5 ps, cooled it to 1400 K in 9 ps and then to 100 K, and relaxed it. r²SCAN at 500 eV (PAW, Γ point, dipole correction) then relaxed it for up to 12 steps, towards 0.12 eV/Å. Atoms tagged 0 stayed where the potentials put them, and those tagged 2 moved as one body. The undoped stacks' and crystalline oxides' values were calculated beforehand in the DFT code, with the same PAW files. A threshold shift is the vacuum step of a blank, which is the same stack with a layer of HfO₂, less this stack's. In trials with Tc alone, at eight cations a cell, no chain of bonds joined the silica to the hafnia in 8 of 11 cells. The shift of such a cell is that of two separate faces with the oxide between them, and not of a bonded gate stack. The blank's layer has as many cations as this one. What HSE06 adds to the blank is taken from a blank with eight. No cell was tested for whether bonds still join the silica to the hafnia.", "check_against_measurements": "At this dose the method failed its check. With La, Al and Y, mean shifts from the blank were 0.37 V off, where predicting no shift gives 0.29, though the three came out in the measured order. From the stack with no layer, which wasn't the check's zero, they were 0.20 V off. The measured values were interpolated or scaled from other doses, and the other elements and quantities are unchecked at this one. No measured shift was compared for Tc.", "limits": "There is no silicon channel, gate metal or fixed charge, and the layer was put at the interface by hand. The potentials have no explicit long-range electrostatics. PET-MAD's energies favour large dipoles more than r²SCAN's do, so it probably exaggerates differences between layers. The slab's free faces can set its gap. The melt's height is fixed by an assumed volume for each oxide, which the added thickness mostly repeats.", "note": "This is one small glass. Its step scatters from glass to glass by 0.6 to 1.2 V, depending on the layer, so only the mean of many is a prediction. A state's shares are as the DFT code divides it among the atoms, and another division would give other shares.", "zero_of_the_shifts": "The blank only adds HfO₂ to HfO₂, which should shift nothing, yet its vacuum step lies 0.41 ± 0.05 V from that of the stack with no layer, for an unknown cause. So the zero of these shifts is unsure by about that much, and those from the blank were mostly more negative than the measured ones.", "left_out_of_the_mean_because": "the gap was under 0.2 eV", "r2SCAN": {"vacuum_step_hafnia_less_silica_eV": 0.075, "slab_gap_eV": 0.014, "highest_filled_state_shares": {"O": 0.95, "Si": 0.0, "Hf": 0.04, "Tc": 0.0}, "lowest_empty_state_shares": {"O": 0.43, "Si": 0.02, "Hf": 0.0, "Tc": 0.54}, "threshold_shift_V": -1.885, "largest_force_left_eV_per_angstrom": 0.941, "dopants": {"Tc": {"effective_coordination_number": 3.8, "oxygen_bond_angstrom": 1.712, "share_of_its_oxygens_on_Si": 0.13, "share_of_its_oxygens_on_Hf": 0.19}}, "Si_O_Si_bridges": 45, "oxygens_on_one_Si": 6, "O_O_bonds": 0}, "structure_from_the_learned_potentials": {"cell_angstrom": [10.5, 10.5, 35.0], "elements": "O Si Si Si O O O Si O O O Si Si O Si O Si Si Si O Si O O Si O O O Si Si O O O O O Si O O Si O O Si O O O O Si O O Si O O O O Si O Si O O O Si Si O O Si O O O O O O O O Hf O O Hf O O O O Hf O O Hf Hf O Hf O O O Hf O Hf O O O O O Hf O Hf O O O Hf O O Hf O O Hf Hf O O Hf O O O O Hf Hf O O O O Hf O Hf O O Hf O O O Hf O O O Hf O Hf O O Hf O O O O O Tc O O Tc O Tc Tc O O O O O O O O O O O O Tc O Tc O O O O Tc O O Tc O O O O Tc O O O O O O Tc O O Tc Tc O O O", "tags": "111000111110010001101110010110011100010110000011001010110000011100100001212122111212211222111112212121112212111121222211221111222212112222221121111111111111111111111111111111111111111111111111111111", "positions_angstrom": [[3.25, 3.703, 12.206], [3.964, 4.724, 11.136], [6.351, 7.453, 9.007], [1.159, 3.825, 5.83], [6.919, 7.622, 5.845], [6.469, 1.469, 6.067], [10.022, 4.127, 9.772], [8.823, 3.485, 10.703], [0.218, 0.998, 17.998], [7.758, 0.411, 11.033], [4.066, 10.092, 11.32], [8.874, 3.632, 6.155], [10.361, 4.846, 8.33], [4.975, 4.997, 22.495], [3.841, 4.795, 5.634], [1.033, 4.197, 7.416], [7.846, 0.888, 6.744], [7.139, 1.189, 9.718], [4.656, 9.977, 9.813], [4.77, 3.497, 5.234], [6.909, 5.682, 11.503], [9.961, 0.918, 9.861], [1.092, 7.884, 11.861], [8.081, 8.376, 6.729], [1.217, 0.791, 8.066], [8.134, 4.66, 11.568], [1.856, 8.238, 7.247], [3.74, 9.564, 12.852], [0.546, 10.443, 9.211], [8.982, 2.022, 6.448], [10.392, 9.069, 8.699], [5.437, 5.046, 11.715], [3.019, 6.05, 11.073], [7.217, 6.737, 12.71], [2.26, 1.358, 6.964], [3.602, 4.779, 7.233], [3.718, 9.927, 8.457], [9.303, 0.82, 11.336], [2.317, 4.683, 5.041], [7.599, 2.755, 9.886], [3.021, 10.143, 15.655], [7.567, 8.204, 8.289], [1.594, 2.268, 5.815], [10.159, 4.002, 5.204], [4.715, 6.122, 5.312], [6.066, 3.047, 6.118], [2.414, 5.2, 21.225], [5.46, 8.558, 9.771], [0.318, 7.854, 7.723], [0.245, 6.421, 8.496], [1.532, 10.013, 10.407], [8.157, 9.908, 6.188], [4.028, 10.155, 14.388], [4.162, 3.597, 8.175], [9.378, 2.385, 11.793], [2.37, 6.968, 12.267], [7.372, 3.883, 5.593], [3.384, 2.216, 7.776], [7.768, 0.681, 8.33], [3.17, 9.232, 7.081], [5.41, 7.195, 6.322], [4.043, 3.982, 9.723], [6.933, 6.418, 10.084], [1.054, 9.532, 11.88], [5.585, 6.609, 7.837], [2.811, 0.039, 6.187], [5.566, 0.827, 9.666], [9.612, 7.793, 6.602], [8.996, 4.578, 7.478], [4.389, 8.449, 6.39], [5.712, 3.369, 7.69], [0.882, 3.15, 13.695], [4.264, 0.028, 29.53], [8.296, 1.238, 21.497], [5.736, 0.029, 28.145], [3.17, 0.065, 25.854], [2.972, 8.786, 29.902], [8.257, 7.027, 27.951], [1.341, 7.065, 24.59], [9.639, 8.744, 26.049], [0.515, 8.973, 24.525], [8.26, 3.528, 27.952], [7.079, 8.748, 26.291], [4.264, 3.528, 29.533], [6.848, 5.281, 28.437], [4.353, 8.827, 26.138], [0.254, 1.778, 24.392], [5.732, 7.03, 28.143], [0.165, 1.778, 29.953], [0.165, 8.78, 29.956], [5.709, 1.722, 24.666], [10.233, 7.366, 14.656], [3.152, 1.367, 22.709], [6.328, 3.792, 14.802], [1.952, 5.359, 26.381], [3.011, 0.029, 27.944], [5.412, 8.777, 29.958], [1.841, 8.84, 26.219], [9.516, 3.528, 29.533], [1.39, 2.088, 22.739], [1.598, 5.283, 28.431], [9.577, 1.738, 26.174], [9.203, 2.946, 23.993], [4.404, 5.111, 25.878], [1.602, 1.78, 28.43], [0.48, 7.032, 28.14], [7.216, 5.304, 26.25], [6.852, 1.778, 28.438], [1.841, 1.705, 26.245], [9.728, 5.449, 25.422], [5.738, 8.821, 24.664], [8.467, 7.034, 25.835], [5.736, 3.53, 28.146], [9.284, 7.756, 23.731], [1.6, 8.781, 28.429], [0.485, 0.03, 28.14], [0.163, 5.28, 29.956], [5.41, 5.28, 29.959], [1.021, 3.608, 25.025], [3.027, 3.479, 25.827], [9.514, 7.029, 29.533], [8.262, 0.022, 27.952], [4.474, 7.148, 24.293], [4.397, 0.021, 24.138], [7.094, 1.822, 26.276], [8.451, 0.051, 25.851], [3.009, 3.531, 27.949], [9.519, 0.026, 29.532], [8.223, 5.281, 29.906], [8.225, 1.781, 29.908], [3.143, 7.027, 25.826], [2.969, 5.285, 29.902], [4.403, 1.75, 26.221], [0.103, 5.236, 22.813], [6.85, 8.779, 28.436], [3.005, 7.038, 27.947], [0.484, 3.531, 28.14], [2.973, 1.782, 29.902], [4.261, 7.031, 29.531], [5.413, 1.778, 29.959], [5.737, 5.412, 24.46], [9.718, 0.012, 24.203], [8.223, 8.778, 29.909], [8.357, 3.448, 25.691], [2.962, 10.346, 21.287], [6.637, 8.667, 22.521], [2.134, 10.067, 12.92], [9.13, 4.334, 19.017], [6.553, 3.794, 17.683], [6.753, 1.746, 21.063], [6.226, 0.833, 19.74], [8.308, 5.878, 16.928], [1.291, 1.992, 17.18], [1.001, 8.651, 22.379], [6.508, 7.951, 13.879], [8.059, 7.657, 22.39], [5.627, 1.55, 22.462], [5.438, 7.201, 14.918], [1.854, 0.039, 24.227], [4.464, 7.136, 17.56], [0.437, 3.26, 16.478], [1.783, 8.288, 19.705], [1.988, 8.885, 15.542], [3.678, 2.756, 21.167], [5.028, 1.833, 16.227], [2.4, 2.609, 18.277], [2.558, 5.065, 23.887], [10.006, 8.706, 17.031], [2.325, 8.701, 21.244], [1.9, 5.865, 13.397], [7.794, 5.058, 18.307], [1.097, 6.471, 16.867], [2.157, 1.01, 15.844], [3.497, 7.62, 21.764], [6.808, 3.38, 20.581], [3.931, 4.496, 21.155], [7.103, 6.18, 19.344], [3.85, 9.907, 17.039], [0.548, 7.835, 16.052], [5.704, 9.183, 12.96], [7.765, 1.79, 16.0], [3.188, 3.866, 15.108], [7.649, 6.052, 22.076], [6.416, 2.78, 16.15], [7.715, 8.654, 14.781], [6.52, 8.932, 17.546], [6.606, 3.56, 24.428], [8.881, 8.192, 21.038], [4.714, 8.901, 19.622], [3.829, 2.727, 24.058], [4.913, 8.702, 17.963], [10.086, 10.193, 12.204], [6.926, 0.048, 24.504], [2.261, 4.073, 13.735], [0.878, 5.273, 24.272], [4.58, 4.961, 19.686], [3.537, 7.918, 12.835], [6.976, 7.04, 24.434]]}, "structure_after_r2SCAN": {"cell_angstrom": [10.5, 10.5, 35.0], "elements": "O Si Si Si O O O Si O O O Si Si O Si O Si Si Si O Si O O Si O O O Si Si O O O O O Si O O Si O O Si O O O O Si O O Si O O O O Si O Si O O O Si Si O O Si O O O O O O O O Hf O O Hf O O O O Hf O O Hf Hf O Hf O O O Hf O Hf O O O O O Hf O Hf O O O Hf O O Hf O O Hf Hf O O Hf O O O O Hf Hf O O O O Hf O Hf O O Hf O O O Hf O O O Hf O Hf O O Hf O O O O O Tc O O Tc O Tc Tc O O O O O O O O O O O O Tc O Tc O O O O Tc O O Tc O O O O Tc O O O O O O Tc O O Tc Tc O O O", "tags": "111000111110010001101110010110011100010110000011001010110000011100100001212122111212211222111112212121112212111121222211221111222212112222221121111111111111111111111111111111111111111111111111111111", "positions_angstrom": [[3.243, 3.744, 12.219], [4.007, 4.728, 11.143], [6.35, 7.454, 9.014], [1.159, 3.825, 5.83], [6.919, 7.622, 5.845], [6.469, 1.469, 6.067], [10.058, 4.114, 9.76], [8.856, 3.484, 10.693], [1.596, 1.145, 18.508], [7.774, 0.436, 11.014], [4.09, 10.154, 11.288], [8.874, 3.632, 6.155], [10.361, 4.846, 8.33], [5.656, 5.599, 22.027], [3.841, 4.795, 5.634], [1.033, 4.197, 7.416], [7.846, 0.888, 6.744], [7.151, 1.21, 9.715], [4.679, 10.002, 9.787], [4.77, 3.497, 5.234], [6.937, 5.669, 11.53], [9.975, 0.916, 9.858], [1.208, 7.895, 11.878], [8.081, 8.376, 6.729], [1.217, 0.791, 8.066], [8.187, 4.677, 11.529], [1.856, 8.238, 7.247], [3.671, 9.686, 12.786], [0.557, 10.439, 9.219], [8.982, 2.022, 6.448], [10.392, 9.069, 8.699], [5.494, 4.961, 11.712], [3.151, 6.115, 11.073], [7.236, 6.675, 12.762], [2.26, 1.358, 6.964], [3.602, 4.779, 7.233], [3.718, 9.927, 8.457], [9.316, 0.824, 11.335], [2.317, 4.683, 5.041], [7.623, 2.769, 9.872], [3.792, 10.28, 15.642], [7.567, 8.204, 8.289], [1.594, 2.268, 5.815], [10.159, 4.002, 5.204], [4.715, 6.122, 5.312], [6.066, 3.047, 6.118], [3.234, 5.921, 20.469], [5.463, 8.582, 9.746], [0.318, 7.854, 7.723], [0.245, 6.421, 8.496], [1.534, 10.005, 10.422], [8.157, 9.908, 6.188], [4.345, 10.3, 14.12], [4.162, 3.597, 8.175], [9.41, 2.388, 11.781], [2.527, 7.036, 12.276], [7.372, 3.883, 5.593], [3.384, 2.216, 7.776], [7.768, 0.681, 8.33], [3.17, 9.232, 7.081], [5.41, 7.195, 6.322], [4.029, 3.99, 9.721], [6.905, 6.445, 10.122], [1.049, 9.528, 11.899], [5.585, 6.609, 7.837], [2.811, 0.039, 6.187], [5.577, 0.858, 9.638], [9.612, 7.793, 6.602], [8.996, 4.578, 7.478], [4.389, 8.449, 6.39], [5.712, 3.369, 7.69], [0.992, 3.316, 13.921], [4.909, 0.652, 29.051], [8.975, 1.42, 21.027], [6.381, 0.653, 27.666], [3.857, 0.666, 25.386], [3.616, 9.409, 29.423], [8.902, 7.651, 27.471], [2.041, 7.668, 24.065], [10.306, 9.332, 25.571], [1.167, 9.565, 24.042], [8.905, 4.152, 27.473], [7.744, 9.392, 25.801], [4.909, 4.152, 29.053], [7.493, 5.905, 27.957], [5.028, 9.466, 25.657], [1.037, 2.332, 23.999], [6.376, 7.653, 27.664], [0.81, 2.402, 29.474], [0.81, 9.404, 29.476], [6.399, 2.357, 24.185], [11.004, 7.938, 14.669], [3.796, 1.99, 22.253], [7.128, 4.367, 14.622], [2.589, 5.994, 25.838], [3.656, 0.653, 27.465], [6.057, 9.401, 29.479], [2.499, 9.45, 25.733], [10.161, 4.152, 29.054], [2.029, 2.698, 22.285], [2.243, 5.907, 27.952], [10.244, 2.416, 25.712], [9.835, 3.408, 23.615], [5.018, 5.713, 25.361], [2.246, 2.404, 27.95], [1.125, 7.656, 27.661], [7.809, 5.946, 25.792], [7.496, 2.402, 27.959], [2.484, 2.29, 25.752], [10.302, 6.009, 24.943], [6.413, 9.442, 24.171], [9.133, 7.634, 25.366], [6.381, 4.153, 27.666], [9.936, 8.4, 23.225], [2.245, 9.405, 27.949], [1.13, 0.654, 27.66], [0.808, 5.904, 29.476], [6.054, 5.904, 29.479], [1.701, 4.22, 24.558], [3.708, 4.089, 25.368], [10.159, 7.653, 29.053], [8.907, 0.646, 27.473], [5.121, 7.768, 23.837], [5.074, 0.673, 23.644], [7.76, 2.439, 25.797], [9.089, 0.656, 25.379], [3.654, 4.155, 27.469], [10.164, 0.65, 29.052], [8.868, 5.905, 29.427], [8.87, 2.405, 29.428], [3.794, 7.674, 25.366], [3.614, 5.909, 29.423], [5.066, 2.373, 25.749], [0.641, 5.858, 22.405], [7.495, 9.403, 27.956], [3.65, 7.662, 27.467], [1.129, 4.155, 27.661], [3.618, 2.406, 29.422], [4.906, 7.655, 29.052], [6.058, 2.402, 29.479], [6.398, 6.044, 23.993], [10.417, 0.634, 23.801], [8.868, 9.402, 29.429], [8.994, 4.154, 25.259], [3.663, 10.968, 20.793], [7.297, 9.282, 22.063], [2.108, 10.126, 12.949], [10.226, 4.801, 18.88], [7.811, 3.807, 17.368], [7.567, 2.222, 20.594], [6.854, 1.428, 19.289], [9.335, 5.976, 16.637], [2.266, 2.155, 17.333], [1.64, 9.309, 21.865], [6.987, 8.234, 13.706], [8.709, 8.259, 21.882], [6.416, 2.26, 21.978], [5.909, 7.977, 14.957], [2.533, 0.642, 23.751], [5.219, 7.369, 17.521], [1.064, 3.186, 16.736], [2.567, 8.84, 19.226], [2.836, 8.976, 15.828], [4.306, 3.366, 20.757], [5.909, 2.243, 15.85], [3.518, 3.053, 18.017], [3.174, 5.615, 23.163], [10.828, 8.695, 17.305], [3.0, 9.335, 20.772], [2.143, 5.954, 13.455], [8.848, 5.249, 18.08], [1.755, 6.426, 16.599], [2.922, 1.124, 15.913], [4.162, 8.297, 21.376], [7.961, 3.81, 20.091], [4.68, 5.082, 20.65], [8.021, 6.417, 18.926], [4.976, 10.178, 16.721], [1.311, 7.988, 16.151], [6.288, 9.328, 12.638], [8.553, 2.076, 15.152], [3.469, 3.947, 15.096], [8.298, 6.648, 21.616], [7.345, 3.109, 15.736], [8.414, 8.849, 14.296], [7.529, 8.847, 17.242], [7.284, 4.207, 23.975], [9.494, 8.802, 20.516], [5.808, 9.309, 19.315], [4.476, 3.338, 23.593], [5.915, 8.883, 17.694], [10.081, 10.174, 12.182], [7.597, 0.675, 24.017], [2.416, 4.166, 13.825], [1.591, 5.868, 23.766], [5.558, 5.292, 19.24], [3.681, 8.042, 12.802], [7.644, 7.664, 23.953]]}, "run_times": ["melt and quench of 2 cells with the learned potential PET-MAD, 64 runs (198 atoms): 2,517 to 8,341 s each on 4 vCPUs (AMD EPYC, Intel Xeon).", "r²SCAN relaxation, 91 runs (198 atoms): 390 to 1,770 s each on 16 vCPUs (AMD EPYC, Intel Xeon).", "HSE06 single point (198 atoms): 1,706 s on 16 vCPUs (AMD EPYC).", "r²SCAN relaxation, 2 runs (198 atoms): 1,779 to 1,845 s each on 16 vCPUs (AMD EPYC, Intel Xeon)."]}